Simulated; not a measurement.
{"material": "amorphous Si₀.₈Hf₀.₂O₁.₇₁N₀.₁₉ on 4H-SiC", "family": "amorphous insulators on GaN and silicon carbide", "design": {"channel": "4H-SiC", "host": "Si", "guest": "Hf", "share": 0.2, "nitrogen": 0.1}, "what": "one periodic stack of amorphous Si₀.₈Hf₀.₂O₁.₇₁N₀.₁₉ and 4H-SiC(0001), with two interfaces", "formula": "Hf7C120H24N8O70Si148", "method": "Quenched from the melt with the learned potential PET-MAD, and partly relaxed in r²SCAN with the channel's inner planes held. The barriers use this stack's line-up, HSE06 edges for the channel, and dielectric-dependent PBE0 edges for the vibrating glass. The channel is two mirrored halves, whose backs are capped with hydrogen and face each other across a gap.", "check_against_measurements": {"summary": "Barriers for holes were compared with 18 photoemission values from three groups, mostly of simple oxides on GaN. A change of insulator within one group's values was 0.63 eV off, against 1.03 eV for predicting no change, but among the metal oxides alone it was hardly better than predicting no change. Barriers for electrons failed the same check (1.6 eV off, no better than no change), and oxynitrides, the interface's own dipole and the other properties are unchecked.", "properties": {"barrier for holes": {"bar": "missed, with an error in a change of 0.63 eV, where 0.5 was allowed and predicting no change gives 1.03", "least_change_taken_as_resolved": "0.65 eV"}}, "failed": {"barrier for electrons": "an error in a change of 1.63 eV, against a bar of 0.50 and 1.60 for predicting no change"}}, "known_limit": "Against 12 measured cases on GaN and SiC, ten of this method's conduction edges were within about 0.8 eV, as often high as low. MgO's was about 3 eV too low, and that of an oxide of Al and Ti 1.5 eV too high. So a change in the barrier for electrons between insulators was no better than predicting none.", "caveats": ["By our own rule, a cell is partly crystallised if its cations' strongest Bragg peak is over half a perfect crystal's. Glassy ones have 0.15 to 0.4 of it, and some lie between.", "The hybrid's gaps of these glasses can miss those of real films by about 2 eV either way. Silica's is 9.9 eV against a measured 8.9 (Afanas'ev and Stesmans, 2000), and MgO's barriers on GaN are 2.3 eV for holes and 0.1 for electrons, against a measured 1.2 and 2.8 (Supardan and colleagues, 2019)."], "against_photoemission": "This very pair wasn't compared. In the check's SiO₂ on 4H-SiC, the insulator's conduction edge over the channel's valence edge is 0.13 eV above one group's measured value, and the barrier for holes is 0.88 eV above one group's measured value. Nitrogen moves the valence edge, and this design may miss by another amount.", "quench_ps": 13.8, "partly_crystallised": false, "strongest_bragg_peak_of_the_cations": 0.27, "barriers_ev": {"electrons": 1.791, "holes": 2.633}, "r2scan_gap_at_one_k_point_ev": 2.511, "largest_force_left_ev_angstrom": 0.034, "structure_from_learned_potential": {"lattice_angstrom": [[9.228, 5.328, 0.0], [-9.228, 5.328, 0.0], [0.0, 0.0, 45.118]], "sites_fractional": [["Si", 0.9998, 0.5031, 0.6083], ["Si", 0.1665, 0.8346, 0.6059], ["Si", 0.0036, 0.9993, 0.6073], ["Si", 0.1668, 0.3337, 0.6076], ["Si", 0.3346, 0.6688, 0.6077], ["Si", 0.3412, 0.1732, 0.6084], ["Si", 0.5037, 0.5037, 0.6076], ["Si", 0.668, 0.8346, 0.6061], ["Si", 0.5029, 0.0013, 0.6062], ["Si", 0.6716, 0.3371, 0.607], ["Si", 0.8346, 0.6704, 0.6078], ["Si", 0.8301, 0.1639, 0.6076], ["C", 0.1679, 0.6672, 0.5938], ["C", 0.3358, 0.003, 0.5942], ["C", 0.1702, 0.1681, 0.5944], ["C", 0.3346, 0.5011, 0.5943], ["C", 0.501, 0.8333, 0.5928], ["C", 0.5044, 0.3379, 0.5936], ["C", 0.6681, 0.6689, 0.5934], ["C", 0.8364, 0.0008, 0.5936], ["C", 0.6679, 0.1689, 0.5927], ["C", 0.8357, 0.5043, 0.5933], ["C", 0.0004, 0.834, 0.5921], ["C", 0.9986, 0.3336, 0.5948], ["Si", 0.1666, 0.6664, 0.5517], ["Si", 0.3337, 0.0009, 0.5517], ["Si", 0.1674, 0.1667, 0.552], ["Si", 0.3336, 0.5002, 0.5519], ["Si", 0.4999, 0.8329, 0.5512], ["Si", 0.5007, 0.3342, 0.5517], ["Si", 0.6671, 0.667, 0.5515], ["Si", 0.834, 0.0, 0.5516], ["Si", 0.6671, 0.1673, 0.5513], ["Si", 0.8339, 0.501, 0.5517], ["Si", 0.9995, 0.8331, 0.5511], ["Si", 0.9993, 0.3332, 0.5521], ["C", 0.1667, 0.5, 0.5377], ["C", 0.3333, 0.8333, 0.5377], ["C", 0.1667, 1.0, 0.5377], ["C", 0.3333, 0.3333, 0.5377], ["C", 0.5, 0.6667, 0.5377], ["C", 0.5, 0.1667, 0.5377], ["C", 0.6667, 0.5, 0.5377], ["C", 0.8333, 0.8333, 0.5377], ["C", 0.6667, 1.0, 0.5377], ["C", 0.8333, 0.3333, 0.5377], ["C", 0.0, 0.6667, 0.5377], ["C", 0.0, 0.1667, 0.5377], ["Si", 0.1667, 0.5, 0.4958], ["Si", 0.3333, 0.8333, 0.4958], ["Si", 0.1667, 1.0, 0.4958], ["Si", 0.3333, 0.3333, 0.4958], ["Si", 0.5, 0.6667, 0.4958], ["Si", 0.5, 0.1667, 0.4958], ["Si", 0.6667, 0.5, 0.4958], ["Si", 0.8333, 0.8333, 0.4958], ["Si", 0.6667, 1.0, 0.4958], ["Si", 0.8333, 0.3333, 0.4958], ["Si", 0.0, 0.6667, 0.4958], ["Si", 0.0, 0.1667, 0.4958], ["C", 0.1667, 0.6667, 0.4818], ["C", 0.3333, 0.0, 0.4818], ["C", 0.1667, 0.1667, 0.4818], ["C", 0.3333, 0.5, 0.4818], ["C", 0.5, 0.8333, 0.4818], ["C", 0.5, 0.3333, 0.4818], ["C", 0.6667, 0.6667, 0.4818], ["C", 0.8333, 0.0, 0.4818], ["C", 0.6667, 0.1667, 0.4818], ["C", 0.8333, 0.5, 0.4818], ["C", 0.0, 0.8333, 0.4818], ["C", 0.0, 0.3333, 0.4818], ["Si", 0.1667, 0.6667, 0.44], ["Si", 0.3333, 0.0, 0.44], ["Si", 0.1667, 0.1667, 0.44], ["Si", 0.3333, 0.5, 0.44], ["Si", 0.5, 0.8333, 0.44], ["Si", 0.5, 0.3333, 0.44], ["Si", 0.6667, 0.6667, 0.44], ["Si", 0.8333, 0.0, 0.44], ["Si", 0.6667, 0.1667, 0.44], ["Si", 0.8333, 0.5, 0.44], ["Si", 0.0, 0.8333, 0.44], ["Si", 0.0, 0.3333, 0.44], ["C", 1.0, 0.5, 0.4261], ["C", 0.1667, 0.8333, 0.4261], ["C", 0.0, 0.0, 0.4261], ["C", 0.1667, 0.3333, 0.4261], ["C", 0.3333, 0.6667, 0.4261], ["C", 0.3333, 0.1667, 0.4261], ["C", 0.5, 0.5, 0.4261], ["C", 0.6667, 0.8333, 0.4261], ["C", 0.5, 1.0, 0.4261], ["C", 0.6667, 0.3333, 0.4261], ["C", 0.8333, 0.6667, 0.4261], ["C", 0.8333, 0.1667, 0.4261], ["Si", 1.0, 0.5, 0.3842], ["Si", 0.1667, 0.8333, 0.3842], ["Si", 0.0, 0.0, 0.3842], ["Si", 0.1667, 0.3333, 0.3842], ["Si", 0.3333, 0.6667, 0.3842], ["Si", 0.3333, 0.1667, 0.3842], ["Si", 0.5, 0.5, 0.3842], ["Si", 0.6667, 0.8333, 0.3842], ["Si", 0.5, 1.0, 0.3842], ["Si", 0.6667, 0.3333, 0.3842], ["Si", 0.8333, 0.6667, 0.3842], ["Si", 0.8333, 0.1667, 0.3842], ["C", 0.1667, 0.6667, 0.3702], ["C", 0.3333, 0.0, 0.3702], ["C", 0.1667, 0.1667, 0.3702], ["C", 0.3333, 0.5, 0.3702], ["C", 0.5, 0.8333, 0.3702], ["C", 0.5, 0.3333, 0.3702], ["C", 0.6667, 0.6667, 0.3702], ["C", 0.8333, 0.0, 0.3702], ["C", 0.6667, 0.1667, 0.3702], ["C", 0.8333, 0.5, 0.3702], ["C", 0.0, 0.8333, 0.3702], ["C", 0.0, 0.3333, 0.3702], ["H", 0.1667, 0.6667, 0.3465], ["H", 0.3333, 0.0, 0.3465], ["H", 0.1667, 0.1667, 0.3465], ["H", 0.3333, 0.5, 0.3465], ["H", 0.5, 0.8333, 0.3465], ["H", 0.5, 0.3333, 0.3465], ["H", 0.6667, 0.6667, 0.3465], ["H", 0.8333, 0.0, 0.3465], ["H", 0.6667, 0.1667, 0.3465], ["H", 0.8333, 0.5, 0.3465], ["H", 0.0, 0.8333, 0.3465], ["H", 0.0, 0.3333, 0.3465], ["Si", 0.0022, 0.5056, 0.9991], ["Si", 0.1666, 0.8378, 0.0012], ["Si", 0.9974, 0.0076, 0.999], ["Si", 0.1648, 0.3384, 0.9983], ["Si", 0.3291, 0.6732, 0.0022], ["Si", 0.3331, 0.1733, 0.9987], ["Si", 0.5017, 0.5055, 0.9987], ["Si", 0.6563, 0.8302, 0.9988], ["Si", 0.4989, 0.0054, 0.0011], ["Si", 0.6657, 0.3363, 0.0012], ["Si", 0.8323, 0.6682, 0.9981], ["Si", 0.8275, 0.1686, 0.9999], ["C", 0.1629, 0.6708, 0.0155], ["C", 0.3325, 0.0061, 0.0138], ["C", 0.1661, 0.172, 0.0128], ["C", 0.3328, 0.5034, 0.0129], ["C", 0.4977, 0.8381, 0.0145], ["C", 0.4992, 0.3384, 0.0133], ["C", 0.6671, 0.6696, 0.0132], ["C", 0.8268, 0.9996, 0.0127], ["C", 0.6653, 0.1702, 0.0153], ["C", 0.8338, 0.504, 0.013], ["C", 0.9973, 0.8377, 0.0123], ["C", 0.998, 0.3352, 0.0132], ["Si", 0.1657, 0.6671, 0.0564], ["Si", 0.3333, 0.0013, 0.0558], ["Si", 0.1666, 0.1679, 0.0552], ["Si", 0.3331, 0.4998, 0.0553], ["Si", 0.5001, 0.8345, 0.0561], ["Si", 0.4996, 0.3344, 0.0555], ["Si", 0.667, 0.6672, 0.0553], ["Si", 0.8319, 0.9996, 0.0552], ["Si", 0.6668, 0.1672, 0.0564], ["Si", 0.8337, 0.501, 0.0554], ["Si", 0.9989, 0.8338, 0.0552], ["Si", 0.9998, 0.3336, 0.0553], ["C", 0.1667, 0.5, 0.0696], ["C", 0.3333, 0.8333, 0.0696], ["C", 0.1667, 1.0, 0.0696], ["C", 0.3333, 0.3333, 0.0696], ["C", 0.5, 0.6667, 0.0696], ["C", 0.5, 0.1667, 0.0696], ["C", 0.6667, 0.5, 0.0696], ["C", 0.8333, 0.8333, 0.0696], ["C", 0.6667, 1.0, 0.0696], ["C", 0.8333, 0.3333, 0.0696], ["C", 0.0, 0.6667, 0.0696], ["C", 0.0, 0.1667, 0.0696], ["Si", 0.1667, 0.5, 0.1116], ["Si", 0.3333, 0.8333, 0.1116], ["Si", 0.1667, 1.0, 0.1116], ["Si", 0.3333, 0.3333, 0.1116], ["Si", 0.5, 0.6667, 0.1116], ["Si", 0.5, 0.1667, 0.1116], ["Si", 0.6667, 0.5, 0.1116], ["Si", 0.8333, 0.8333, 0.1116], ["Si", 0.6667, 1.0, 0.1116], ["Si", 0.8333, 0.3333, 0.1116], ["Si", 0.0, 0.6667, 0.1116], ["Si", 0.0, 0.1667, 0.1116], ["C", 0.1667, 0.6667, 0.1256], ["C", 0.3333, 0.0, 0.1256], ["C", 0.1667, 0.1667, 0.1256], ["C", 0.3333, 0.5, 0.1256], ["C", 0.5, 0.8333, 0.1256], ["C", 0.5, 0.3333, 0.1256], ["C", 0.6667, 0.6667, 0.1256], ["C", 0.8333, 0.0, 0.1256], ["C", 0.6667, 0.1667, 0.1256], ["C", 0.8333, 0.5, 0.1256], ["C", 0.0, 0.8333, 0.1256], ["C", 0.0, 0.3333, 0.1256], ["Si", 0.1667, 0.6667, 0.1674], ["Si", 0.3333, 0.0, 0.1674], ["Si", 0.1667, 0.1667, 0.1674], ["Si", 0.3333, 0.5, 0.1674], ["Si", 0.5, 0.8333, 0.1674], ["Si", 0.5, 0.3333, 0.1674], ["Si", 0.6667, 0.6667, 0.1674], ["Si", 0.8333, 0.0, 0.1674], ["Si", 0.6667, 0.1667, 0.1674], ["Si", 0.8333, 0.5, 0.1674], ["Si", 0.0, 0.8333, 0.1674], ["Si", 0.0, 0.3333, 0.1674], ["C", 1.0, 0.5, 0.1813], ["C", 0.1667, 0.8333, 0.1813], ["C", 0.0, 0.0, 0.1813], ["C", 0.1667, 0.3333, 0.1813], ["C", 0.3333, 0.6667, 0.1813], ["C", 0.3333, 0.1667, 0.1813], ["C", 0.5, 0.5, 0.1813], ["C", 0.6667, 0.8333, 0.1813], ["C", 0.5, 1.0, 0.1813], ["C", 0.6667, 0.3333, 0.1813], ["C", 0.8333, 0.6667, 0.1813], ["C", 0.8333, 0.1667, 0.1813], ["Si", 1.0, 0.5, 0.2232], ["Si", 0.1667, 0.8333, 0.2232], ["Si", 0.0, 0.0, 0.2232], ["Si", 0.1667, 0.3333, 0.2232], ["Si", 0.3333, 0.6667, 0.2232], ["Si", 0.3333, 0.1667, 0.2232], ["Si", 0.5, 0.5, 0.2232], ["Si", 0.6667, 0.8333, 0.2232], ["Si", 0.5, 1.0, 0.2232], ["Si", 0.6667, 0.3333, 0.2232], ["Si", 0.8333, 0.6667, 0.2232], ["Si", 0.8333, 0.1667, 0.2232], ["C", 0.1667, 0.6667, 0.2372], ["C", 0.3333, 0.0, 0.2372], ["C", 0.1667, 0.1667, 0.2372], ["C", 0.3333, 0.5, 0.2372], ["C", 0.5, 0.8333, 0.2372], ["C", 0.5, 0.3333, 0.2372], ["C", 0.6667, 0.6667, 0.2372], ["C", 0.8333, 0.0, 0.2372], ["C", 0.6667, 0.1667, 0.2372], ["C", 0.8333, 0.5, 0.2372], ["C", 0.0, 0.8333, 0.2372], ["C", 0.0, 0.3333, 0.2372], ["H", 0.1667, 0.6667, 0.2609], ["H", 0.3333, 0.0, 0.2609], ["H", 0.1667, 0.1667, 0.2609], ["H", 0.3333, 0.5, 0.2609], ["H", 0.5, 0.8333, 0.2609], ["H", 0.5, 0.3333, 0.2609], ["H", 0.6667, 0.6667, 0.2609], ["H", 0.8333, 0.0, 0.2609], ["H", 0.6667, 0.1667, 0.2609], ["H", 0.8333, 0.5, 0.2609], ["H", 0.0, 0.8333, 0.2609], ["H", 0.0, 0.3333, 0.2609], ["N", 0.0437, 0.8323, 0.6942], ["O", 0.0985, 0.7437, 0.7829], ["O", 0.8318, 0.0866, 0.7337], ["O", 0.5624, 0.3347, 0.8551], ["O", 0.6047, 0.1848, 0.917], ["O", 0.3683, 0.9469, 0.7928], ["Si", 0.2606, 0.8244, 0.7685], ["O", 0.3236, 0.0538, 0.6917], ["O", 0.7907, 0.8403, 0.7043], ["O", 0.9391, 0.8316, 0.8104], ["O", 0.2861, 0.9946, 0.9148], ["O", 0.2949, 0.296, 0.6893], ["Si", 0.8437, 0.6998, 0.9264], ["O", 0.3687, 0.4929, 0.7801], ["O", 0.8643, 0.3382, 0.7031], ["Hf", 0.4389, 0.6321, 0.7472], ["Si", 0.7617, 0.4279, 0.777], ["O", 0.2037, 0.4963, 0.6894], ["Hf", 0.1896, 0.5357, 0.9377], ["Si", 0.9707, 0.3061, 0.7832], ["O", 0.6874, 0.3439, 0.643], ["O", 0.2466, 0.9068, 0.7395], ["O", 0.0058, 0.352, 0.9152], ["Si", 0.6554, 0.1721, 0.9503], ["O", 0.067, 0.5632, 0.8679], ["Si", 0.7083, 0.9345, 0.7204], ["O", 0.9916, 0.5066, 0.6446], ["Si", 0.6219, 0.4452, 0.7209], ["Si", 0.3839, 0.2159, 0.6798], ["N", 0.6976, 0.7152, 0.9159], ["N", 0.3833, 0.6086, 0.8338], ["O", 0.1753, 0.8452, 0.9652], ["O", 0.6022, 0.115, 0.8288], ["Si", 0.8903, 0.7666, 0.7156], ["O", 0.3676, 0.1953, 0.644], ["Si", 0.3081, 0.4595, 0.8142], ["O", 0.3168, 0.6779, 0.9669], ["O", 0.585, 0.8216, 0.8748], ["Si", 0.0511, 0.1978, 0.8373], ["N", 0.7703, 0.5869, 0.7027], ["O", 0.0105, 0.9809, 0.6437], ["O", 0.8181, 0.1483, 0.7904], ["Si", 0.931, 0.2465, 0.7195], ["O", 0.3503, 0.0927, 0.8396], ["Hf", 0.9556, 0.1545, 0.936], ["O", 0.2712, 0.7743, 0.6922], ["Si", 0.4873, 0.7747, 0.844], ["O", 0.9962, 0.0334, 0.9632], ["Si", 0.7315, 0.0625, 0.8199], ["O", 0.1085, 0.2931, 0.8669], ["Si", 0.031, 0.6742, 0.8844], ["O", 0.6244, 0.8915, 0.8197], ["O", 0.524, 0.5138, 0.729], ["O", 0.8137, 0.3544, 0.8471], ["Si", 0.3192, 0.6629, 0.6795], ["O", 0.8298, 0.6573, 0.9613], ["O", 0.5213, 0.5241, 0.6439], ["Hf", 0.8324, 0.4559, 0.673], ["O", 0.0031, 0.8492, 0.9228], ["O", 0.517, 0.5195, 0.962], ["Si", 0.7347, 0.8512, 0.89], ["O", 0.1481, 0.7179, 0.913], ["O", 0.0248, 0.5189, 0.9637], ["O", 0.1481, 0.834, 0.6418], ["O", 0.6631, 0.8436, 0.6438], ["O", 0.0564, 0.8043, 0.8614], ["Si", 0.6554, 0.9965, 0.6591], ["Si", 0.976, 0.8819, 0.8448], ["O", 0.4655, 0.6733, 0.6943], ["O", 0.6775, 0.375, 0.7457], ["O", 0.9355, 0.8128, 0.7497], ["O", 0.9044, 0.416, 0.7827], ["O", 0.8321, 0.8391, 0.8633], ["O", 0.0721, 0.0578, 0.8401], ["O", 0.1643, 0.3303, 0.6434], ["Si", 0.1744, 0.3368, 0.679], ["O", 0.6388, 0.3354, 0.801], ["Hf", 0.4197, 0.1933, 0.9228], ["O", 0.1543, 0.3458, 0.961], ["Hf", 0.9666, 0.3558, 0.8727], ["N", 0.8413, 0.6877, 0.6466], ["O", 0.0284, 0.3252, 0.7492], ["Si", 0.0081, 0.8344, 0.657], ["N", 0.1006, 0.3269, 0.8091], ["O", 0.3361, 0.6742, 0.6438], ["O", 0.547, 0.3232, 0.6941], ["O", 0.3968, 0.6004, 0.9222], ["Hf", 0.6404, 0.6676, 0.6738], ["Si", 0.5478, 0.6582, 0.9401], ["O", 0.3113, 0.7136, 0.7578], ["O", 0.3285, 0.3262, 0.8296], ["Si", 0.6592, 0.2976, 0.8343], ["Si", 0.1572, 0.8596, 0.9309], ["O", 0.8015, 0.1327, 0.6434], ["O", 0.832, 0.013, 0.9052], ["N", 0.8054, 0.1651, 0.9611], ["N", 0.6285, 0.9714, 0.6939], ["O", 0.3947, 0.8637, 0.8471], ["O", 0.8071, 0.5935, 0.7818], ["O", 0.8673, 0.1302, 0.8437], ["O", 0.5186, 0.9955, 0.642], ["O", 0.5136, 0.0287, 0.9647], ["Si", 0.9506, 0.7496, 0.7817], ["Si", 0.4118, 0.9931, 0.8269], ["O", 0.6172, 0.8215, 0.7468], ["O", 0.6595, 0.3168, 0.9649], ["O", 0.3463, 0.2504, 0.8879], ["O", 0.3406, 0.1882, 0.9625], ["Si", 0.2255, 0.8911, 0.7041], ["Si", 0.3853, 0.2525, 0.8534], ["O", 0.8725, 0.6012, 0.9013], ["O", 0.6197, 0.8001, 0.9631], ["O", 0.0262, 0.2229, 0.6945]]}, "structure_after_r2scan": {"lattice_angstrom": [[9.228, 5.328, 0.0], [-9.228, 5.328, 0.0], [0.0, 0.0, 45.118]], "sites_fractional": [["Si", 0.0001, 0.4996, 0.6083], ["Si", 0.1659, 0.8317, 0.606], ["Si", 0.0035, 0.9969, 0.6075], ["Si", 0.1673, 0.3305, 0.6075], ["Si", 0.3335, 0.6652, 0.6075], ["Si", 0.3407, 0.1692, 0.6083], ["Si", 0.5024, 0.4999, 0.6076], ["Si", 0.6669, 0.8307, 0.6064], ["Si", 0.5026, 0.9978, 0.6068], ["Si", 0.6709, 0.3329, 0.607], ["Si", 0.8334, 0.6676, 0.6082], ["Si", 0.8296, 0.1601, 0.6078], ["C", 0.1675, 0.6648, 0.5938], ["C", 0.3356, 0.9997, 0.5944], ["C", 0.1701, 0.1653, 0.5944], ["C", 0.3339, 0.4983, 0.5942], ["C", 0.5002, 0.8304, 0.593], ["C", 0.5038, 0.3346, 0.5938], ["C", 0.6671, 0.6657, 0.5935], ["C", 0.8358, 0.9975, 0.5938], ["C", 0.6673, 0.1654, 0.5929], ["C", 0.8354, 0.5014, 0.5937], ["C", 1.0, 0.8315, 0.5923], ["C", 0.9987, 0.3303, 0.595], ["Si", 0.1664, 0.666, 0.5517], ["Si", 0.3339, 0.0002, 0.5519], ["Si", 0.1674, 0.1661, 0.552], ["Si", 0.3336, 0.4998, 0.5519], ["Si", 0.4998, 0.8325, 0.5514], ["Si", 0.5007, 0.3337, 0.5518], ["Si", 0.6669, 0.6665, 0.5516], ["Si", 0.8339, 0.9995, 0.5517], ["Si", 0.6669, 0.1666, 0.5515], ["Si", 0.8339, 0.5007, 0.5518], ["Si", 0.9993, 0.8326, 0.5512], ["Si", 0.9991, 0.3326, 0.5522], ["C", 0.1667, 0.5, 0.5377], ["C", 0.3333, 0.8333, 0.5377], ["C", 0.1667, 1.0, 0.5377], ["C", 0.3333, 0.3333, 0.5377], ["C", 0.5, 0.6667, 0.5377], ["C", 0.5, 0.1667, 0.5377], ["C", 0.6667, 0.5, 0.5377], ["C", 0.8333, 0.8333, 0.5377], ["C", 0.6667, 1.0, 0.5377], ["C", 0.8333, 0.3333, 0.5377], ["C", 0.0, 0.6667, 0.5377], ["C", 0.0, 0.1667, 0.5377], ["Si", 0.1667, 0.5, 0.4958], ["Si", 0.3333, 0.8333, 0.4958], ["Si", 0.1667, 1.0, 0.4958], ["Si", 0.3333, 0.3333, 0.4958], ["Si", 0.5, 0.6667, 0.4958], ["Si", 0.5, 0.1667, 0.4958], ["Si", 0.6667, 0.5, 0.4958], ["Si", 0.8333, 0.8333, 0.4958], ["Si", 0.6667, 1.0, 0.4958], ["Si", 0.8333, 0.3333, 0.4958], ["Si", 0.0, 0.6667, 0.4958], ["Si", 0.0, 0.1667, 0.4958], ["C", 0.1667, 0.6667, 0.4818], ["C", 0.3333, 0.0, 0.4818], ["C", 0.1667, 0.1667, 0.4818], ["C", 0.3333, 0.5, 0.4818], ["C", 0.5, 0.8333, 0.4818], ["C", 0.5, 0.3333, 0.4818], ["C", 0.6667, 0.6667, 0.4818], ["C", 0.8333, 0.0, 0.4818], ["C", 0.6667, 0.1667, 0.4818], ["C", 0.8333, 0.5, 0.4818], ["C", 0.0, 0.8333, 0.4818], ["C", 0.0, 0.3333, 0.4818], ["Si", 0.1667, 0.6667, 0.44], ["Si", 0.3333, 0.0, 0.44], ["Si", 0.1667, 0.1667, 0.44], ["Si", 0.3333, 0.5, 0.44], ["Si", 0.5, 0.8333, 0.44], ["Si", 0.5, 0.3333, 0.44], ["Si", 0.6667, 0.6667, 0.44], ["Si", 0.8333, 0.0, 0.44], ["Si", 0.6667, 0.1667, 0.44], ["Si", 0.8333, 0.5, 0.44], ["Si", 0.0, 0.8333, 0.44], ["Si", 0.0, 0.3333, 0.44], ["C", 1.0, 0.5, 0.4261], ["C", 0.1667, 0.8333, 0.4261], ["C", 0.0, 0.0, 0.4261], ["C", 0.1667, 0.3333, 0.4261], ["C", 0.3333, 0.6667, 0.4261], ["C", 0.3333, 0.1667, 0.4261], ["C", 0.5, 0.5, 0.4261], ["C", 0.6667, 0.8333, 0.4261], ["C", 0.5, 1.0, 0.4261], ["C", 0.6667, 0.3333, 0.4261], ["C", 0.8333, 0.6667, 0.4261], ["C", 0.8333, 0.1667, 0.4261], ["Si", 1.0, 0.5, 0.3842], ["Si", 0.1667, 0.8333, 0.3842], ["Si", 0.0, 0.0, 0.3842], ["Si", 0.1667, 0.3333, 0.3842], ["Si", 0.3333, 0.6667, 0.3842], ["Si", 0.3333, 0.1667, 0.3842], ["Si", 0.5, 0.5, 0.3842], ["Si", 0.6667, 0.8333, 0.3842], ["Si", 0.5, 1.0, 0.3842], ["Si", 0.6667, 0.3333, 0.3842], ["Si", 0.8333, 0.6667, 0.3842], ["Si", 0.8333, 0.1667, 0.3842], ["C", 0.1667, 0.6667, 0.3702], ["C", 0.3333, 0.0, 0.3702], ["C", 0.1667, 0.1667, 0.3702], ["C", 0.3333, 0.5, 0.3702], ["C", 0.5, 0.8333, 0.3702], ["C", 0.5, 0.3333, 0.3702], ["C", 0.6667, 0.6667, 0.3702], ["C", 0.8333, 0.0, 0.3702], ["C", 0.6667, 0.1667, 0.3702], ["C", 0.8333, 0.5, 0.3702], ["C", 0.0, 0.8333, 0.3702], ["C", 0.0, 0.3333, 0.3702], ["H", 0.1667, 0.6667, 0.3465], ["H", 0.3333, 0.0, 0.3465], ["H", 0.1667, 0.1667, 0.3465], ["H", 0.3333, 0.5, 0.3465], ["H", 0.5, 0.8333, 0.3465], ["H", 0.5, 0.3333, 0.3465], ["H", 0.6667, 0.6667, 0.3465], ["H", 0.8333, 0.0, 0.3465], ["H", 0.6667, 0.1667, 0.3465], ["H", 0.8333, 0.5, 0.3465], ["H", 0.0, 0.8333, 0.3465], ["H", 0.0, 0.3333, 0.3465], ["Si", 0.0022, 0.5025, 0.9993], ["Si", 0.1665, 0.8348, 0.0014], ["Si", 0.9972, 0.0038, 0.9994], ["Si", 0.1644, 0.3348, 0.9987], ["Si", 0.3288, 0.6697, 0.0022], ["Si", 0.333, 0.17, 0.9985], ["Si", 0.5017, 0.5028, 0.9991], ["Si", 0.6564, 0.827, 0.9991], ["Si", 0.4984, 0.0022, 0.0013], ["Si", 0.6654, 0.3334, 0.0011], ["Si", 0.8324, 0.6654, 0.9985], ["Si", 0.8277, 0.1655, 0.0003], ["C", 0.1631, 0.6684, 0.0155], ["C", 0.3322, 0.0033, 0.0138], ["C", 0.1663, 0.169, 0.0129], ["C", 0.3328, 0.5006, 0.0131], ["C", 0.4976, 0.8353, 0.0145], ["C", 0.499, 0.3355, 0.0132], ["C", 0.6674, 0.6672, 0.0134], ["C", 0.8268, 0.9968, 0.0129], ["C", 0.665, 0.1677, 0.0154], ["C", 0.8335, 0.501, 0.013], ["C", 0.9975, 0.835, 0.0125], ["C", 0.9978, 0.3325, 0.0134], ["Si", 0.1656, 0.6667, 0.0564], ["Si", 0.3333, 0.0009, 0.0557], ["Si", 0.1668, 0.1674, 0.0552], ["Si", 0.333, 0.4993, 0.0554], ["Si", 0.4999, 0.834, 0.056], ["Si", 0.4995, 0.3337, 0.0554], ["Si", 0.6671, 0.6668, 0.0554], ["Si", 0.8317, 0.9989, 0.0553], ["Si", 0.6667, 0.1668, 0.0564], ["Si", 0.8337, 0.5003, 0.0553], ["Si", 0.9989, 0.8334, 0.0552], ["Si", 0.9996, 0.3331, 0.0554], ["C", 0.1667, 0.5, 0.0696], ["C", 0.3333, 0.8333, 0.0696], ["C", 0.1667, 1.0, 0.0696], ["C", 0.3333, 0.3333, 0.0696], ["C", 0.5, 0.6667, 0.0696], ["C", 0.5, 0.1667, 0.0696], ["C", 0.6667, 0.5, 0.0696], ["C", 0.8333, 0.8333, 0.0696], ["C", 0.6667, 1.0, 0.0696], ["C", 0.8333, 0.3333, 0.0696], ["C", 0.0, 0.6667, 0.0696], ["C", 0.0, 0.1667, 0.0696], ["Si", 0.1667, 0.5, 0.1116], ["Si", 0.3333, 0.8333, 0.1116], ["Si", 0.1667, 1.0, 0.1116], ["Si", 0.3333, 0.3333, 0.1116], ["Si", 0.5, 0.6667, 0.1116], ["Si", 0.5, 0.1667, 0.1116], ["Si", 0.6667, 0.5, 0.1116], ["Si", 0.8333, 0.8333, 0.1116], ["Si", 0.6667, 1.0, 0.1116], ["Si", 0.8333, 0.3333, 0.1116], ["Si", 0.0, 0.6667, 0.1116], ["Si", 0.0, 0.1667, 0.1116], ["C", 0.1667, 0.6667, 0.1256], ["C", 0.3333, 0.0, 0.1256], ["C", 0.1667, 0.1667, 0.1256], ["C", 0.3333, 0.5, 0.1256], ["C", 0.5, 0.8333, 0.1256], ["C", 0.5, 0.3333, 0.1256], ["C", 0.6667, 0.6667, 0.1256], ["C", 0.8333, 0.0, 0.1256], ["C", 0.6667, 0.1667, 0.1256], ["C", 0.8333, 0.5, 0.1256], ["C", 0.0, 0.8333, 0.1256], ["C", 0.0, 0.3333, 0.1256], ["Si", 0.1667, 0.6667, 0.1674], ["Si", 0.3333, 0.0, 0.1674], ["Si", 0.1667, 0.1667, 0.1674], ["Si", 0.3333, 0.5, 0.1674], ["Si", 0.5, 0.8333, 0.1674], ["Si", 0.5, 0.3333, 0.1674], ["Si", 0.6667, 0.6667, 0.1674], ["Si", 0.8333, 0.0, 0.1674], ["Si", 0.6667, 0.1667, 0.1674], ["Si", 0.8333, 0.5, 0.1674], ["Si", 0.0, 0.8333, 0.1674], ["Si", 0.0, 0.3333, 0.1674], ["C", 1.0, 0.5, 0.1813], ["C", 0.1667, 0.8333, 0.1813], ["C", 0.0, 0.0, 0.1813], ["C", 0.1667, 0.3333, 0.1813], ["C", 0.3333, 0.6667, 0.1813], ["C", 0.3333, 0.1667, 0.1813], ["C", 0.5, 0.5, 0.1813], ["C", 0.6667, 0.8333, 0.1813], ["C", 0.5, 1.0, 0.1813], ["C", 0.6667, 0.3333, 0.1813], ["C", 0.8333, 0.6667, 0.1813], ["C", 0.8333, 0.1667, 0.1813], ["Si", 1.0, 0.5, 0.2232], ["Si", 0.1667, 0.8333, 0.2232], ["Si", 0.0, 0.0, 0.2232], ["Si", 0.1667, 0.3333, 0.2232], ["Si", 0.3333, 0.6667, 0.2232], ["Si", 0.3333, 0.1667, 0.2232], ["Si", 0.5, 0.5, 0.2232], ["Si", 0.6667, 0.8333, 0.2232], ["Si", 0.5, 1.0, 0.2232], ["Si", 0.6667, 0.3333, 0.2232], ["Si", 0.8333, 0.6667, 0.2232], ["Si", 0.8333, 0.1667, 0.2232], ["C", 0.1667, 0.6667, 0.2372], ["C", 0.3333, 0.0, 0.2372], ["C", 0.1667, 0.1667, 0.2372], ["C", 0.3333, 0.5, 0.2372], ["C", 0.5, 0.8333, 0.2372], ["C", 0.5, 0.3333, 0.2372], ["C", 0.6667, 0.6667, 0.2372], ["C", 0.8333, 0.0, 0.2372], ["C", 0.6667, 0.1667, 0.2372], ["C", 0.8333, 0.5, 0.2372], ["C", 0.0, 0.8333, 0.2372], ["C", 0.0, 0.3333, 0.2372], ["H", 0.1667, 0.6667, 0.2609], ["H", 0.3333, 0.0, 0.2609], ["H", 0.1667, 0.1667, 0.2609], ["H", 0.3333, 0.5, 0.2609], ["H", 0.5, 0.8333, 0.2609], ["H", 0.5, 0.3333, 0.2609], ["H", 0.6667, 0.6667, 0.2609], ["H", 0.8333, 0.0, 0.2609], ["H", 0.6667, 0.1667, 0.2609], ["H", 0.8333, 0.5, 0.2609], ["H", 0.0, 0.8333, 0.2609], ["H", 0.0, 0.3333, 0.2609], ["N", 0.0444, 0.8288, 0.6943], ["O", 0.1013, 0.7276, 0.7837], ["O", 0.8412, 0.0672, 0.7337], ["O", 0.5633, 0.3095, 0.8547], ["O", 0.6068, 0.1774, 0.917], ["O", 0.3737, 0.9286, 0.7915], ["Si", 0.2601, 0.8078, 0.7678], ["O", 0.3254, 0.045, 0.6923], ["O", 0.7883, 0.8198, 0.7052], ["O", 0.9449, 0.8218, 0.8105], ["O", 0.2915, 0.9851, 0.9155], ["O", 0.3004, 0.2891, 0.6895], ["Si", 0.8462, 0.6935, 0.9269], ["O", 0.3741, 0.4735, 0.7768], ["O", 0.8634, 0.3168, 0.7033], ["Hf", 0.4384, 0.6204, 0.7447], ["Si", 0.7622, 0.4096, 0.7777], ["O", 0.2038, 0.4847, 0.6897], ["Hf", 0.1895, 0.5272, 0.938], ["Si", 0.9739, 0.2872, 0.7819], ["O", 0.6863, 0.3363, 0.6431], ["O", 0.2427, 0.8909, 0.7394], ["O", 0.0071, 0.3391, 0.9148], ["Si", 0.6565, 0.1667, 0.9505], ["O", 0.0669, 0.5502, 0.8687], ["Si", 0.7113, 0.9194, 0.7204], ["O", 0.9938, 0.4997, 0.6448], ["Si", 0.6295, 0.4364, 0.7195], ["Si", 0.3861, 0.2056, 0.6795], ["N", 0.6992, 0.7072, 0.9163], ["N", 0.3905, 0.5874, 0.831], ["O", 0.175, 0.8386, 0.9655], ["O", 0.6057, 0.091, 0.8289], ["Si", 0.892, 0.7491, 0.7156], ["O", 0.3676, 0.1855, 0.6441], ["Si", 0.3143, 0.4382, 0.8112], ["O", 0.3158, 0.6695, 0.9669], ["O", 0.5857, 0.8014, 0.8733], ["Si", 0.0563, 0.184, 0.8362], ["N", 0.7842, 0.5708, 0.7025], ["O", 0.0114, 0.9785, 0.644], ["O", 0.8223, 0.1296, 0.7895], ["Si", 0.9337, 0.2267, 0.7188], ["O", 0.3527, 0.0693, 0.8388], ["Hf", 0.9509, 0.1427, 0.9362], ["O", 0.2644, 0.7613, 0.6921], ["Si", 0.4921, 0.7536, 0.8419], ["O", 0.9933, 0.0257, 0.9636], ["Si", 0.7366, 0.0425, 0.8188], ["O", 0.1156, 0.2846, 0.8652], ["Si", 0.032, 0.6627, 0.885], ["O", 0.6307, 0.8714, 0.8184], ["O", 0.5404, 0.5208, 0.7221], ["O", 0.8164, 0.3342, 0.8469], ["Si", 0.3148, 0.6525, 0.6791], ["O", 0.8316, 0.6528, 0.9618], ["O", 0.518, 0.5158, 0.6441], ["Hf", 0.8342, 0.4356, 0.6729], ["O", 0.0058, 0.8429, 0.9229], ["O", 0.518, 0.5152, 0.9625], ["Si", 0.7355, 0.8391, 0.8896], ["O", 0.1488, 0.7083, 0.9135], ["O", 0.0254, 0.5117, 0.9637], ["O", 0.1454, 0.8284, 0.642], ["O", 0.6611, 0.8358, 0.6442], ["O", 0.06, 0.792, 0.8617], ["Si", 0.6568, 0.9881, 0.6592], ["Si", 0.9813, 0.8708, 0.8449], ["O", 0.4621, 0.6694, 0.6943], ["O", 0.6739, 0.3702, 0.7467], ["O", 0.928, 0.7817, 0.7504], ["O", 0.9046, 0.3948, 0.7812], ["O", 0.8394, 0.8301, 0.864], ["O", 0.0806, 0.0466, 0.8408], ["O", 0.1686, 0.3249, 0.6433], ["Si", 0.1779, 0.3268, 0.6786], ["O", 0.6387, 0.306, 0.8006], ["Hf", 0.4219, 0.185, 0.9227], ["O", 0.1538, 0.3391, 0.9615], ["Hf", 0.9725, 0.343, 0.8724], ["N", 0.8385, 0.6855, 0.647], ["O", 0.0332, 0.3088, 0.748], ["Si", 0.0058, 0.8302, 0.657], ["N", 0.1064, 0.3079, 0.8071], ["O", 0.3321, 0.6653, 0.6437], ["O", 0.55, 0.3083, 0.6942], ["O", 0.3987, 0.5947, 0.9224], ["Hf", 0.6372, 0.6526, 0.6747], ["Si", 0.5496, 0.653, 0.9404], ["O", 0.3092, 0.6957, 0.7568], ["O", 0.3348, 0.306, 0.8276], ["Si", 0.661, 0.273, 0.8341], ["Si", 0.159, 0.851, 0.9311], ["O", 0.8014, 0.1281, 0.6438], ["O", 0.8258, 0.0018, 0.905], ["N", 0.8055, 0.1587, 0.9614], ["N", 0.6365, 0.9644, 0.6942], ["O", 0.396, 0.8386, 0.8452], ["O", 0.811, 0.5725, 0.787], ["O", 0.8727, 0.112, 0.8426], ["O", 0.5199, 0.9899, 0.6427], ["O", 0.5136, 0.025, 0.9649], ["Si", 0.951, 0.7297, 0.783], ["Si", 0.4149, 0.9709, 0.8259], ["O", 0.616, 0.8077, 0.7469], ["O", 0.6598, 0.3117, 0.9648], ["O", 0.3447, 0.2305, 0.8864], ["O", 0.3402, 0.1814, 0.9621], ["Si", 0.2233, 0.8813, 0.7039], ["Si", 0.3864, 0.2302, 0.852], ["O", 0.8745, 0.5927, 0.9022], ["O", 0.6203, 0.7954, 0.9633], ["O", 0.0303, 0.2076, 0.6936]]}, "definitions": "The barrier for holes is the channel's valence edge less the insulator's, and that for electrons is the insulator's conduction edge less the channel's. By our own rule, the glass's valence edge passes over one filled level for every 20 anions, which in oxides usually puts it 0.2 to 0.7 eV under the highest, and with nitrogen can put it further. Its conduction edge passes over up to as many empty levels that are spread over fewer than ten atoms.", "run_times": ["r²SCAN and HSE06 on the channel's crystal (8 atoms): 8 s on 16 vCPUs (Intel Xeon).", "melt, quench and vibrations of the glass with PET-MAD, 6 runs (116 atoms): 3,209 to 3,481 s each on 4 vCPUs (AMD EPYC).", "r²SCAN relaxation of the glass in the DFT code, 6 runs (116 atoms): 228 to 942 s each on 16 vCPUs (AMD EPYC, Intel Xeon).", "levels of the glass in the DFT code, once with HSE06 and twice with dielectric-dependent PBE0, 6 runs (116 atoms): 462 to 1,252 s each on 16 vCPUs (AMD EPYC, Intel Xeon).", "melt and quench of the insulator on the channel with PET-MAD, 10 runs (281 atoms): 629 to 1,725 s each on 16 vCPUs (AMD EPYC, Intel Xeon).", "r²SCAN relaxation of the stack in the DFT code, 10 runs (377 atoms): 152 to 531 s each on 16 vCPUs (AMD EPYC, Intel Xeon)."]}